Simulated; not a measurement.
{"step": "SiCH3* + H* → CH4* + Si*", "face": "C54-TiSi₂(131)", "about": "Part of a network of reactions for the thermal atomic layer deposition of TiSi2 on itself. The slab was cut from the crystal at rev-vdW-DF2's lattice (a = 4.805, b = 8.267, c = 8.541 Å), and is 7.5 Å thick, with its lowest 50% of atoms held and Si and Ti outermost. In rev-vdW-DF2 its surface energy is 10% above that of the lowest face that was tried, (111), at chemical potentials midway between those of the film's equilibria with its two neighbouring solids. In rev-vdW-DF2's tests of this slab with Cl, CO and an adatom, a finer k-mesh than the energies' moved an energy of adsorption by up to 0.01 eV (0.8%), a wider cell (where the site was the same) by 0.008 eV (0.5%), and more held layers by 0.01 eV (0.7%), where the percentages are of those energies' mean size. By rev-vdW-DF2's static energies this ending would take up more Si even at the film's Si-poor limit, so a lone fragment here binds to a face that would probably be partly covered. The film is taken to be this form of the crystal, though it may grow in another, or be amorphous.", "method": "Plane-wave PAW DFT in our DFT code. rev-vdW-DF2 made the structures and vibrations, from starts that learned potentials proposed, and r²SCAN+rVV10, optB88-vdW and RPBE are single points on those structures. optB88-vdW is close kin to rev-vdW-DF2, so their agreement shows little, and RPBE has no dispersion, so it binds large fragments too weakly. A star marks what is adsorbed. Each fragment is alone in its cell on a clean face, where a film that grows is crowded and rough. Energies are electronic, with no zero-point energy unless they say so. The slab is Ti24Si48, with its lowest 36 atoms held, in a cell of 1.11 nm² by 25 Å, with a dipole correction. Its k-mesh is 2×2 shifted for structures and 3×3 shifted for energies, which are extrapolated from a Gaussian smearing of 0.2 eV. Each energy had a search for lower electronic states. rev-vdW-DF2's also tested for a magnet, and the other methods have spin only where it found one. Wavenumbers are with the slab held still, so by the reduced mass the stretch of a bond to one of its atoms is too low, by up to about half where that atom is much the lighter. Reactants and products are each at their lowest found, and apart, from runs that aren't among those timed here. Atoms count as bonded within 1.22 times the sum of their covalent radii plus 0.1 Å, and hollows of different stacking aren't told apart.", "search": "The learned potential PET-MAD began 18 scans and 40 guesses with the bonds half made, and refined the lowest, which it also tried at 24 other places. Another learned potential climbed from 32 copies of the lowest tops. DFT tried 2 of the lowest paths, and a lower one may exist. Moves between sites and conformers are taken to be faster than the step. One calculator jumped between all these structures, which is the likely cause of any warning on its trajectory's energy.", "known_errors": ["Against 15 barriers of small molecules on Ru, Rh, Ir and NiAl, derived from measurements (three are those of functionals that match molecular beams, one of them RPBE), the mean absolute error was 0.41 eV (46% of the mean size) in rev-vdW-DF2, 0.50 (55%) in r²SCAN+rVV10, 0.35 (39%) in optB88-vdW and 0.16 (18%) in RPBE. On average rev-vdW-DF2 put the 7 from the gas 0.56 eV (77%) too low, the 5 splittings on the surface 0.29 eV (31%) too low and the 3 recombinations 0.28 eV (22%) too high. In rev-vdW-DF2, 29 differences between them of over 0.2 eV (0.87 on average) were 58% off, and 86% had the right sign. So rev-vdW-DF2 missed our pass mark (0.2 eV and 25%, with differences under 50% off and 85% right in sign). RPBE met it. Trends between faces are barely tested. No measured case had a halogen, a precursor or a large ligand, or was on Mo or a silicide.", "A random 162 steps were searched again on PET-MAD alone, about three times as hard and from another seed. In rev-vdW-DF2 its top was over 0.1 eV lower (about 14% of a typical barrier) in 24, and that much higher in 11. Only 10 of the lower ones were converged saddles that lead to the products, and those were at most 0.5 eV lower.", "As a test of the program alone, VASP made r²SCAN+rVV10 single points on the same structures for 1099 steps of smaller fragments without spin. Its barriers differed from our DFT code's by a mean 0.004 eV (0.6% of their mean size), and by at most 0.03."], "outcome": "The top is a saddle that was converged on DFT's forces, with a negative curvature along its mode. DFT relaxations from its two sides gave the structures before and after it. Those could stop at 0.05 eV/Å, so either may be a shelf and no true minimum.", "top_above_the_reactants_eV": {"rev-vdW-DF2": 2.16, "r²SCAN+rVV10": 2.3, "optB88-vdW": 2.23, "RPBE": 2.12, "range": "0.18 eV, 8% of their mean size (0.14 eV without RPBE)"}, "reaction_energy_eV": {"rev-vdW-DF2": -0.25, "r²SCAN+rVV10": -0.21, "optB88-vdW": -0.27, "RPBE": -0.25, "range": "0.06 eV, 24% of their mean size (0.06 eV without RPBE)", "signs": "agree"}, "rates": {"about": "By transition-state theory, at kT/h over the highest in free energy of the top and the two sides, with no tunnelling, diffusion or count of equivalent paths. Where two fragments meet, a constant is per site, and is to be multiplied by both coverages. The adsorbate's atoms vibrate harmonically on a rigid slab, with imaginary modes and those under 50 cm⁻¹ raised to that, which understates the entropy of what is loosely bound.", "°C": [200, 300, 400], "forward": {"rev-vdW-DF2_zero_point_change_to_the_top_eV": -0.06, "rev-vdW-DF2_prefactor_over_the_top_at_300_°C_per_s": "1.5e+13", "log10_rate_constant_per_s": {"rev-vdW-DF2": [-9.2, -5.3, -2.5], "r²SCAN+rVV10": [-10.7, -6.5, -3.5], "optB88-vdW": [-10.0, -5.9, -3.0], "RPBE": [-8.8, -4.9, -2.1], "range": [1.9, 1.6, 1.4], "range_without_RPBE": [1.5, 1.2, 1.0]}}, "backward": {"rev-vdW-DF2_zero_point_change_to_the_top_eV": -0.16, "rev-vdW-DF2_prefactor_over_the_top_at_300_°C_per_s": "3.0e+12", "log10_rate_constant_per_s": {"rev-vdW-DF2": [-11.5, -7.3, -4.3], "r²SCAN+rVV10": [-12.6, -8.2, -5.1], "optB88-vdW": [-12.5, -8.1, -5.0], "RPBE": [-11.1, -7.0, -4.0], "range": [1.5, 1.2, 1.1], "range_without_RPBE": [1.1, 0.9, 0.8]}}}, "in_rev-vdW-DF2": {"apart": {"SiCH3*": "Si to 3 Si and 2 Ti", "H*": "H to 2 Ti", "CH4*": "C to 1 Ti", "Si*": "Si to 3 Si and 2 Ti"}, "along_the_path": {"before": {"eV_against_the_top_on_the_structures_mesh": -2.04, "parting_C1–Si5_Å": 1.9, "forming_C1–H6_Å": 3.85, "bonded": "Si to 3 Si and 2 Ti; H to 1 Si and 1 Ti"}, "top": {"eV_against_the_top_on_the_structures_mesh": 0.0, "parting_C1–Si5_Å": 2.18, "forming_C1–H6_Å": 1.49, "bonded": "Si to 3 Si and 2 Ti; H to 1 Si"}, "after": {"eV_against_the_top_on_the_structures_mesh": -2.08, "parting_C1–Si5_Å": 3.99, "forming_C1–H6_Å": 1.1, "bonded": "Si to 3 Si and 2 Ti"}}, "at_the_top": {"bonds_to_the_slab_Å": {"Si5–Si(s)": [2.45, 2.51, 2.63], "Si5–Ti(s)": [2.78, 2.84], "H6–Si(s)": [1.9]}, "own_bonds_Å": {"C1–H2": 1.1, "C1–H3": 1.1, "C1–H4": 1.1, "C1–Si5": 2.18, "Si5–H6": 1.75}, "bader_charge_e": -0.24, "bader_charges_e": {"C1": -0.39, "H2": 0.05, "H3": 0.04, "H4": 0.04, "Si5": 0.16, "H6": -0.14}, "work_function_eV": {"clean": 4.38, "with_it": 4.1}, "d_band_centre_of_the_bonded_atoms_when_clean_eV": 0.95, "largest_move_of_a_slab_atom_Å": 0.25, "wavenumbers_cm-1": "1287i 59 89 125 165 210 227 443 482 817 903 1116 1351 1391 1417 2928 3006 3039", "structure_Å": "C1 0.00 0.00 2.97; H2 0.27 -0.86 3.60; H3 0.45 0.90 3.41; H4 -1.10 0.07 2.94; Si5 0.96 -0.85 1.21; H6 0.13 0.63 1.63; Si(s) 1.92 -2.02 -0.79; Si(s) -0.94 -0.72 -0.60; Si(s) 0.73 1.22 -0.08; Ti(s) 3.28 0.02 -0.04; Ti(s) -0.27 -3.09 -0.04"}}, "run_times": ["a search for a fragment's poses with the learned potential PET-MAD (77 atoms): 141 s on 16 vCPUs (Intel Xeon).", "a search for a step's saddles with the learned potential PET-MAD (78 atoms): 2,188 s on 16 vCPUs (AMD EPYC).", "rev-vdW-DF2 search for a saddle and its ends in our DFT code, with the learned potential PET-MAD choosing the steps (78 atoms): 1,316 s on 16 vCPUs (Intel Xeon).", "rev-vdW-DF2 relaxation of a slab in our DFT code (72 atoms): 31 s on 16 vCPUs (AMD EPYC).", "rev-vdW-DF2 single point on a slab in our DFT code, with a search for lower electronic states, 3 runs (72 to 78 atoms): 14 to 528 s each on 16 vCPUs (AMD EPYC, Intel Xeon).", "r²SCAN+rVV10 single point on a slab in our DFT code, with a search for lower electronic states, 2 runs (72 to 78 atoms): 104 to 207 s each on 16 vCPUs (AMD EPYC, Intel Xeon).", "optB88-vdW single point on a slab in our DFT code, with a search for lower electronic states, 2 runs (72 to 78 atoms): 31 to 108 s each on 16 vCPUs (AMD EPYC, Intel Xeon).", "RPBE single point on a slab in our DFT code, with a search for lower electronic states, 2 runs (72 to 78 atoms): 32 to 40 s each on 16 vCPUs (AMD EPYC, Intel Xeon).", "searches for saddles and their ends with a learned potential, and not DFT (78 atoms): 24 s on one shared H100.", "rev-vdW-DF2 force constants of an adsorbate by finite differences in our DFT code (78 atoms): 405 s on 16 vCPUs (AMD EPYC)."]}